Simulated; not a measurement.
{"formula": "ZnFeSiO4", "space_group": "Cmcm", "property": "altermagnetism and spin splitting", "method": {"name": "r²SCAN+U (U = 2.5 eV on Fe)", "program": "dft", "known_error": "Its classing of a given order agreed with a second analysis for all 137 antiferromagnets in our tests, and r²SCAN overstated the largest splitting by 40% in the one metal that we set against photoemission (Yang et al., arXiv:2405.12575)."}, "notes": ["These values belong to the calculated collinear order, which may well not be the real one, and another order would have others.", "The remaining notes are on the crystal's structure and ground state.", "In our tests on oxides, the gap in r²SCAN with a U missed measured ones by 0.5 eV on average, and was about as often too wide as too narrow.", "r²SCAN+U can choose the wrong magnetic order, or give one to a crystal that really has none."], "caution": "Some of these results are doubtful; see the notes after them.", "structure": {"cell": {"a": 5.743, "b": 8.568, "c": 6.085}, "sites": [["Zn", "4c", 0, 0.3377, 0.25], ["Fe", "4a", 0, 0, 0], ["Si", "4c", 0, 0.6487, 0.25], ["O", "8f", 0, 0.24, 0.5335], ["O", "8g", 0.2234, 0.5276, 0.25]], "relaxed_in": "r²SCAN+U (U = 2.5 eV on Fe)", "starting_structure": "a calculated one from the Alexandria database"}, "values": {"is_altermagnet": true, "largest_spin_moment_within_a_sphere_μB": 3.47, "wave_type": "d", "mean_splitting_in_the_top_1_eV_of_filled_states_eV": 0.003, "mean_splitting_in_the_bottom_1_eV_of_empty_states_eV": 0.005, "largest_splitting_in_those_filled_states_eV": 0.011, "is_clearly_below_other_sorts_of_order": false, "best_other_order_less_best_altermagnet_meV_per_magnetic_atom": 0.1}, "ground_state": {"method": "r²SCAN+U", "program": "dft", "energy_above_hull_meV_per_atom": 33, "magnetic_order": "antiferromagnetic"}, "notes_on_the_results": {"notes": ["In the calculated order, spins are opposed in all of the Fe–Fe pairs at 3.04 Å. The real crystal's pattern can be another.", "It is an altermagnet, of d-wave type. No translation or inversion takes one spin's atoms to the other's, but a twofold rotation does. So the two spins' bands are split, with a sign that changes across two surfaces through Γ. Of the orders that were searched, the best that isn't an altermagnet lies within 0.5 meV per Fe of it, which is too close to rank. That compares the best order of each sort on the structure and k-points of the search's rougher runs, and so leaves out what each gains by relaxing. An order that alternates from cell to cell is no altermagnet. For each of the 5 distinct ways to double the cell, the one that is most like this order was also run, with no atom moved from this order's own relaxed structure. The lowest of those, which alternates across the (110) planes, lies within 0.5 meV per Fe of it, which is too close to rank. The energy that is given for the best other order counts the lowest of the doubled cells too.", "The splittings leave out spin–orbit coupling, and are between each band and the same band of the other spin at its k-point. A mean splitting is over a mesh of 1,009 k-points that is skewed to keep off the planes where symmetry allows no splitting. The largest splitting found in the top 1 eV of the filled states is 0.011 eV, between −0.09 and −0.08 eV from the valence top, at a point near k = (0.27, 0.5, 0.24). Bands are paired in order of energy, which understates a splitting where they cross. Here k is in the reciprocal axes of the conventional cell.", "The remaining notes are on the crystal's structure and ground state.", "In rougher runs, whose k-points may differ, another magnetic order lies only 1.7 meV per Fe above the one that is given, and has a gap in r²SCAN+U that is about 0.4 eV narrower."]}, "run_times": {"this_property": ["r²SCAN+U single point with band energies (14 atoms, 294 k-points, bands at 504 k-points, spin-polarised): 34 s on 16 vCPUs (AMD EPYC).", "r²SCAN+U single point, 6 runs (spin-polarised): from 11 s (14 atoms, 192 k-points) to 27 s (28 atoms, 96 k-points) on 16 vCPUs (AMD EPYC), summing to 1.9 min.", "Together these used 40 vCPU-minutes."]}}